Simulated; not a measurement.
{"formula": "Sc2Ni2In", "space_group": "P4/mbm", "property": "phonon-limited electrical resistivity", "method": {"name": "Harmonic phonons and their coupling to the electrons by linear response in r²SCAN, without spin–orbit coupling, and then the Boltzmann equation, whose result our own script scales to the converged plasma energy", "program": "dft", "known_error": "In our tests it gave 0.35 to 1.6 times the measured resistivities of 37 compounds, and typically 0.85 times."}, "notes": ["The mesh of phonons stands for a supercell 12 Å wide. The electrons' smearing of 0.4 eV, with which the phonons were calculated, can hide a weak charge-density wave. For the sums over the Fermi surface, the phonons and their coupling were interpolated onto a much denser mesh.", "The resistivity that is given without an axis is the inverse of the conductivity's mean over directions, the mean free path is a mean too, and the plasma energy a root mean square.", "In our tests on 20 superconductors, λ in r²SCAN was typically 1.5 times the value inferred from experiment.", "The remaining notes are on the crystal's structure and ground state.", "A real form can lie above another if it is made at high pressure or temperature. DFT can also misrank two forms, as r²SCAN puts rutile above anatase, and hcp Co above bcc."], "caution": "Some of these results are doubtful; see the notes after them.", "values": {"resistivity_300K_microohm_cm": 30, "resistivity_by_axis_300K_microohm_cm": {"a": 45, "c": 18}, "resistivity_rise_300K_percent_per_K": 0.36, "resistivity_77K_microohm_cm": 4.8, "resistivity_of_8nm_wire_along_best_of_three_axes_300K_microohm_cm": 23, "current_weighted_mean_free_path_300K_nm": 6.3, "drude_lifetime_300K_fs": 14, "electronic_thermal_conductivity_by_wiedemann_franz_300K_W_per_m_K": 24, "plasma_energy_eV": 3.4, "plasma_energy_by_axis_eV": {"a": 2.6, "c": 4.7}, "root_mean_square_fermi_speed_1e6_m_per_s": 0.41, "states_of_both_spins_at_fermi_level_per_eV_per_atom": 0.46, "electron_phonon_coupling_lambda": 0.28, "transport_electron_phonon_coupling": 0.31, "phonon_energy_below_which_half_of_the_transport_coupling_lies_meV": 15, "phonon_energy_below_which_half_of_the_resistivity_at_77K_lies_meV": 14}, "structure": {"cell": {"a": 7.143, "c": 3.31}, "sites": [["Sc", "4g", 0.1706, 0.6706, 0], ["Ni", "4h", 0.3773, 0.8773, 0.5], ["In", "2b", 0, 0, 0.5]], "relaxed_in": "r²SCAN", "starting_structure": "a calculated one from the Materials Project"}, "ground_state": {"method": "r²SCAN", "program": "dft", "energy_above_hull_meV_per_atom": 14, "magnetic_order": "none"}, "notes_on_the_results": {"notes": ["The density of states is averaged over much less than 0.1 eV, and a mean over that range differs from it.", "In μΩ cm, the resistivity is 1207 times the transport coupling, λ_tr, over the square of the plasma energy in eV, times 0.96 for how fully 300 K excites the phonons, and times 0.98 for the rest: the current favours the states that scatter least, and the bands change within kT of the Fermi level. The rise with temperature and the value at 77 K are by Ziman's formula, which at 77 K lay 10 to 80% above the full Boltzmann equation in our tests.", "The wire is a square one along c, the best of three directions at right angles, whose walls scatter every electron diffusely. Wires in other directions may differ: in our two tests on cubic metals, they gave up to 7% more in NiAl, and about twice as much in ReO₃.", "The mean free path isn't scaled to the converged plasma energy, and its convergence with the mesh for the Fermi surface wasn't checked. With an eighth of the points on the mesh for the Fermi surface, the resistivity comes out within 1%, and the wire's differs by 1%. The full mesh's density of states is within 3% of the converged one. The phonons' own mesh wasn't refined. At q = (0.5, 0, 0) and q = (0.5, 0, 0.5) in the reciprocal axes of the cell that is given, where a distortion would double the primitive cell, the phonons are merely interpolated, so an instability there could be missed.", "The remaining notes are on the crystal's structure and ground state.", "Another structure of this formula, one built by analogy with a form of Lu₂Ni₂In, in space group Cmmm, lies 9 meV per atom below the crystal."]}, "run_times": {"this_property": ["r²SCAN single point, 2 runs (10 atoms): 11 s (72 k-points) and 35 s (500 k-points) on 4 vCPUs (Intel Xeon).", "r²SCAN relaxation (10 atoms, 216 k-points, 4 steps): 12 s on 4 vCPUs (Intel Xeon 6975P-C).", "r²SCAN DFPT electron–phonon coupling with its ground state, Boltzmann resistivity and Eliashberg equations (10 atoms, 216 k-points, 8-point q-mesh, 4,096-point fine k- and q-mesh): 34 min on 60 vCPUs (AMD EPYC).", "Together these used 34 vCPU-hours."]}}